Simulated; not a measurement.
{"formula": "Fe3Co", "space_group": "Fm-3m", "property": "core-level shift in X-ray photoemission", "of": {"line": "Co 2p", "reference": "CoTe₂, in space group 164"}, "method": {"name": "r²SCAN without spin–orbit coupling, with a core electron lifted to the Fermi level on one atom in a supercell of 32 atoms, and the valence electrons relaxed (ΔSCF). Our own script subtracts the reference crystal's result", "program": "VASP 6.6.1", "known_error": "Our only tests on magnets were ten lines of Fe, Co, Ni, NiO, Co₃Sn₂S₂, CuBi₂O₄ and VN (to which r²SCAN gives moments), of which divalent Cu's lay 1.5 eV below the measured one, and the others from 0.7 below to 0.4 above, while in ionic oxides without moments most lines were about 1 eV too high."}, "notes": ["A positive shift is a higher binding energy than the reference's. The initial-state part is from the level's depth in the ground state, and the screening part is positive where the hole is screened less well than in the reference. Satellites, vibrations and surfaces are left out.", "The level's depth is from the crystal's own cell, and the screening part from two runs of the supercell with the same settings, with the hole and without. There the hole's atom is a species of its own, and the others may have softer PAW files.", "The reference was calculated at its structure as relaxed in r²SCAN+rVV10.", "The remaining notes are on the crystal's structure and ground state.", "r²SCAN puts the magnetic metals Cr, Fe and Co too low in energy beside many of their compounds, so one that has been made can seem unstable, most of all where that element is among its competing phases.", "r²SCAN can give a metal moments that are too large, or that the real one lacks, and can choose the wrong order."], "caution": "Some of these results are doubtful; see the notes after them.", "structure": {"cell": {"a": 5.676}, "sites": [["Fe", "4a", 0, 0, 0], ["Fe", "8c", 0.25, 0.25, 0.25], ["Co", "4b", 0.5, 0.5, 0.5]], "relaxed_in": "r²SCAN", "starting_structure": "an ordered model of a disordered alloy, made by putting other elements into a structure from the Materials Project or the Crystallography Open Database and relaxing it with the learned potential PET-OMat"}, "values": {"binding_energy_from_the_fermi_level_eV": 778.74, "binding_energy_shift_eV": 0.68, "initial_state_part_eV": 0.77, "screening_part_eV": -0.09, "counted_from": "the Fermi level", "reference_counted_from": "the Fermi level"}, "ground_state": {"method": "r²SCAN", "program": "our DFT code", "energy_above_hull_meV_per_atom": 17, "magnetic_order": "ferromagnetic"}, "notes_on_the_results": {"notes": ["The spins were started in the crystal's ferromagnetic order. The reference, CoTe₂, is calculated with no moments allowed, so any shift includes what the moments themselves do. The calculated moment on Co, if it is real, would split the line into a multiplet. That is left out, since the level is averaged over both spins, so a spectrum's tallest peak may lie elsewhere. The hole changes its atom's valence moment from 2.0 to 1.0 μB. A real line then has satellites, and this is the energy of its best screened part.", "The remaining notes are on the crystal's structure and ground state.", "Another structure of this formula, one from the Materials Project in space group P4/mmm, lies 11 meV per atom below the crystal."]}, "run_times": {"this_property": ["VASP, r²SCAN ground state with its core levels, 2 runs: 1.9 min (3 atoms, 3,600 k-points) and 2.3 min (4 atoms, 17×17×17 k-mesh, spin-polarised) on 16 vCPUs (AMD EPYC).", "VASP, r²SCAN ΔSCF core-level binding energy from a ground state and a core-hole run, 2 runs: 7.2 min (32 atoms, 4×4×4 k-mesh, spin-polarised) and 18 min (54 atoms, 25 k-points) on 16 vCPUs (AMD EPYC).", "Together these used 7.9 vCPU-hours.", "Its runs, timed or not, include those on its reference."]}}